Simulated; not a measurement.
{"formula": "Rb6CrF12", "space_group": "P-1", "property": "relaxed structure and formation energy", "method": {"name": "r²SCAN", "program": "dft", "known_error": "On oxides and halides in our tests, it missed measured formation enthalpies by 0.07 eV per atom and volumes by 1% on average. Its competing phases and elements may have used any of our builds. Put on one zero, their energies agreed within 0.13 meV per atom in nine of ten, but about one magnetic run in fifty ended in another state."}, "notes": ["The hull is built from a list of measured and predicted phases of these elements, in the same method. Most of those were relaxed by a learned potential and then loosely by DFT, which in a few left the potential's cell as it was.", "In our tests the cohesive energies of 22 transition metals missed by 0.4 eV per atom on average, and a compound carries its elements' errors in proportion.", "A label such as Rb1 counts that element's sites, in the structure's order.", "The formation energy is relative to bcc Rb, antiferromagnetic bcc Cr and F₂ molecules.", "Our list of phases has no other structure of this formula, so none was compared.", "r²SCAN can choose the wrong magnetic order, or give one to a crystal that really has none."], "caution": "Some of these results are doubtful; see the notes after them.", "values": {"formation_energy_eV_per_atom": -2.641, "energy_above_hull_meV_per_atom": 42, "cohesive_energy_eV_per_atom": 3.62, "band_gap_eV": 0.87, "gap_is_direct": true, "least_direct_gap_eV": 0.87, "density_g_per_cm3": 3.38, "volume_Å3_per_atom": 20.51, "magnetic_order": "ferrimagnetic", "kind_of_order_is_decided_in_this_method": false, "net_moment_μB_per_formula_unit": 0.0, "dimensions_of_bonding": 3, "is_polar": false, "nearest_neighbours_Å": {"Cr–F": 1.81, "F–F": 1.96, "Rb–F": 2.6}, "neighbours": {"Rb1": "8 F at 2.60 to 3.21 Å", "Rb2": "8 F at 2.62 to 3.31 Å [1 more F at 3.95 Å]", "Rb3": "7 F at 2.62 to 3.07 Å", "Cr": "6 F (2 at 1.81, 2 at 1.82 and 2 at 1.87 Å) [CrF₆ octahedron]", "F1 and F4": "1 Cr at 1.81 to 1.87 Å and 3 Rb at 2.82 to 2.93 Å", "F2": "1 F at 1.96 Å and 5 Rb at 2.81 to 3.31 Å", "F3": "1 Cr at 1.82 Å and 4 Rb at 3.07 to 3.21 Å", "F5": "1 F at 1.97 Å and 4 Rb at 2.84 to 2.87 Å", "F6": "4 Rb (1 at 2.60, 2 at 2.62 and 1 at 2.70 Å)"}, "shortest_distances_of_other_pairs_Å": {"Rb–Cr": 3.61, "Rb–Rb": 3.93}, "lowest_mixture_of_other_formulas": [{"formula": "Rb3CrF7", "space_group": "P4/mbm", "share_of_atoms": 0.579, "formation_energy_eV_per_atom": -3.001, "structure_is_from": "the Materials Project"}, {"formula": "RbF2", "space_group": "I4/mmm", "share_of_atoms": 0.316, "formation_energy_eV_per_atom": -2.038, "structure_is_from": "Alexandria"}, {"formula": "RbF", "space_group": "Fm-3m", "share_of_atoms": 0.105, "formation_energy_eV_per_atom": -2.87, "structure_is_from": "the Materials Project"}], "energy_above_that_mixture_meV_per_atom": 42}, "structure": {"cell": {"a": 7.305, "b": 7.458, "c": 7.618, "alpha": 93.12, "beta": 107.08, "gamma": 98.99}, "sites": [["Rb", "2i", 0.1685, 0.6363, 0.2608], ["Rb", "2i", 0.2297, 0.1981, 0.521], ["Rb", "2i", 0.4629, 0.7355, 0.8825], ["Cr", "1a", 0, 0, 0], ["F", "2i", 0.0252, 0.0632, 0.773], ["F", "2i", 0.0916, 0.5897, 0.5979], ["F", "2i", 0.1082, 0.2332, 0.1014], ["F", "2i", 0.2391, 0.939, 0.0582], ["F", "2i", 0.4301, 0.8988, 0.5464], ["F", "2i", 0.4963, 0.5968, 0.2084]], "relaxed_in": "r²SCAN", "before_relaxation": {"source": "a calculated one from the Alexandria database", "space_group": "R-3", "cell": {"a": 11.77, "c": 11.049}, "sites": [["Rb", "18f", 0.0626, 0.2552, 0.6528], ["Cr", "3a", 0, 0, 0], ["F", "18f", 0.0446, 0.1461, 0.9055], ["F", "18f", 0.0587, 0.2465, 0.4003]]}}, "notes_on_the_results": {"notes": ["A learned potential took the first steps in at least one of the crystal's relaxations, and DFT finished the one that gave this structure. No distortion of lower symmetry was looked for, except any that an order of spins or orbitals brings, so the crystal may be unstable against one.", "The lowest orders that were compared lie within 1 meV per magnetic atom of each other, so in this method the crystal would order only below about 10 K, if at all, unless other pairs of spins couple more strongly.", "The crystal's relaxation began in space group R-3 with 19 atoms in the primitive cell, and didn't keep that symmetry.", "The magnetic order is undecided, since the lowest states are too close to rank with confidence.", "The band gap is direct, at the zone-boundary point k = (0.5, −0.5, 0). Both edges of the gap belong to the spin of the positive moments. The valence bands are as high at the zone-boundary point k = (0, 0, 0.5), to within 0.01 eV. Here k is in the reciprocal axes of the conventional cell.", "Without a U, the gap in r²SCAN of a compound with moments on an open d shell can be several times too narrow."]}, "run_times": {"relaxation_and_ground_state": ["The learned potential PET-OMat, first guess at the structure, which DFT may not use (19 atoms): 11 s on 4 vCPUs (Intel Xeon).", "r²SCAN single point, 2 runs (19 atoms, 3×3×3 k-mesh, spin-polarised): 64 to 85 s each on 4 vCPUs (Intel Xeon).", "r²SCAN single point, 7 runs (spin-polarised): from 18 s (19 atoms, 54 k-points, light settings) to 3.1 min (19 atoms, 250 k-points) on 16 vCPUs (Intel Xeon), summing to 8.6 min.", "r²SCAN relaxation, 2 runs (19 atoms, spin-polarised): 89 s (54 k-points, 5 steps) and 2.2 min (100 k-points, 7 steps) on 16 vCPUs.", "r²SCAN single point (19 atoms, 54 k-points, light settings): 10 s on 4 vCPUs (Intel Xeon).", "r²SCAN single point, 18 runs (spin-polarised): from 6 s (19 atoms, 36 k-points, light settings) to 3.6 min (76 atoms, 16 k-points, light settings) on 16 vCPUs, summing to 15 min.", "r²SCAN relaxation, 2 runs (19 atoms, spin-polarised): 10 s (48 k-points, 2 steps) and 2.1 min (120 k-points, 14 steps) on 16 vCPUs (AMD EPYC).", "r²SCAN single point, 41 runs (spin-polarised): from 21 s (19 atoms, 18 k-points, light settings) to 19 min (38 atoms, 9 k-points, light settings) on 4 vCPUs (Intel Xeon), summing to 2.1 h.", "r²SCAN single point (38 atoms, 60 k-points, spin-polarised): 4.2 min on 16 vCPUs (Intel Xeon).", "r²SCAN relaxation (19 atoms, 48 k-points, spin-polarised, 2 steps): 2.6 min on 4 vCPUs (Intel Xeon).", "r²SCAN single point with band energies (19 atoms, 120 k-points, bands at 196 k-points, spin-polarised): 2.2 min on 16 vCPUs (Intel Xeon).", "r²SCAN single point with band energies (19 atoms, 120 k-points, bands at 44 k-points, spin-polarised): 4.8 min on 4 vCPUs (Intel Xeon).", "Together these used 19 vCPU-hours."]}}